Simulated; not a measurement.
{"formula": "HgWO4", "space_group": "C2/c", "property": "pair of antisites", "of": {"defect": "Hg and W on each other's sites", "ends_as": "another defect, in which an exchanged atom lies far from the site that it was given", "charge": 0}, "method": {"name": "r²SCAN supercell, relaxed in a fixed cell", "program": "dft", "known_error": "It wasn't checked against measurement; in our tests larger cells changed it by up to 0.52 eV, and may change it by more where the two atoms aren't neighbours or leave their sites."}, "notes": ["Two nearby atoms of unlike elements, from among Hg and W, were exchanged in a supercell of 72 atoms that repeats every 10.3 Å, and all atoms were relaxed in the fixed cell.", "Only the neutral defect was calculated, though in a crystal with a gap a charged one may cost less.", "The values leave out spin–orbit coupling.", "The remaining notes are on the crystal's structure and ground state.", "The gap in r²SCAN is typically 20 to 30% too narrow, by our tests."], "caution": "Some of these results are doubtful; see the notes after them.", "values": {"energy_to_exchange_two_nearby_atoms_eV": 3.28}, "structure": {"cell": {"a": 11.376, "b": 6.074, "c": 5.146, "beta": 112.59}, "sites": [["Hg", "4c", 0.25, 0.25, 0], ["W", "4e", 0, 0.1879, 0.25], ["O", "8f", 0.0962, 0.0918, 0.0301], ["O", "8f", 0.1152, 0.3649, 0.4734]], "relaxed_in": "r²SCAN", "starting_structure": "a measured one from the Crystallography Open Database"}, "ground_state": {"method": "r²SCAN", "program": "dft", "energy_above_hull_meV_per_atom": 0, "magnetic_order": "none"}, "notes_on_the_results": {"notes": ["The cheapest pair is Hg–W (3.56 Å), whose exchange takes 3.28 eV.", "The exchanged W ends 1.0 Å from the site that it was given, so the energy is that of what the swap turns into, and not of a plain pair of antisites. The distances that shorten by 0.4 Å or more, to under 3.6 Å, are 1 O–W from 3.41 to 1.77 Å, 1 O–W from 3.54 to 1.84 Å, 1 O–W from 2.77 to 1.86 Å, 1 O–W from 2.64 to 2.12 Å, 1 O–W from 3.16 to 2.36 Å, 1 W–W from 3.83 to 3.40 Å and 19 more, which may include new bonds. In all, 1 W, 1 Hg and 4 O move by 0.7 to 1.6 Å.", "The crystal's gap in r²SCAN is 2.72 eV, and the swap leaves no level deep in it, and no free electrons or holes.", "A learned potential (PET-OMat) gave DFT its first guess. It also pushed the atoms around this pair to look for other minima, and the lowest that it reached in that way led DFT to the form that counts. Also relaxed: Hg–W (3.56 Å) from its first guess, 0.12 eV higher. Further pairs were relaxed only with that potential, which puts Hg–W (3.83 Å) and Hg–W (3.74 Å) higher, though it can misrank them."]}, "run_times": {"this_property": ["The learned potential PET-OMat, relaxations of a supercell with an antisite pair (72 atoms, 3 defect positions): 3.0 min on 16 vCPUs (Intel Xeon).", "r²SCAN relaxation in a fixed cell, 3 runs (72 atoms, 5 k-points): from 27 s (7 steps) to 63 s (9 steps) on 16 vCPUs (AMD EPYC), summing to 2.1 min.", "r²SCAN single point, 6 runs (72 atoms): from 22 s (5 k-points, spin-polarised) to 51 s (3×3×3 k-mesh) on 16 vCPUs (AMD EPYC), summing to 3.3 min.", "r²SCAN single point, 2 runs (12 atoms): 6 s (30 k-points) and 11 s (162 k-points) on 4 vCPUs (AMD EPYC).", "Together these used 2.3 vCPU-hours.", "Its runs, timed or not, include those on the perfect crystal."]}}